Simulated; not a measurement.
{"formula": "C4H16N2O10", "space_group": "P-1", "property": "band gap", "method": {"name": "HSE06, without phonons or spin–orbit coupling, but for the values that name the coupling", "program": "dft", "known_error": "In our tests on crystals of molecules or rare-gas atoms, HSE06's gap was 2 to 4.6 eV narrower than our G₀W₀'s and 3.8 narrower than one measured band gap, though 0.3 above one edge of absorption."}, "notes": ["Coordinates of k are in the reciprocal axes of the conventional cell."], "values": {"band_gap_eV": 6.3, "gap_type": "indirect, but nearly direct", "valence_top_at": "zone-boundary point k = (0.5, 0, 0.5)", "conduction_bottom_at": "zone-boundary point k = (0.5, 0, 0)", "least_direct_gap_eV": 6.32, "least_direct_gap_at": "zone-boundary point k = (0.5, 0, 0)", "band_gap_with_spin_orbit_eV": 6.3}, "structure": {"cell": {"a": 7.041, "b": 7.936, "c": 9.473, "alpha": 79.72, "beta": 73.2, "gamma": 88.38}, "sites": [["C", "2i", 0.1015, 0.2135, 0.1264], ["C", "2i", 0.1732, 0.0414, 0.0869], ["C", "2i", 0.3077, 0.7295, 0.4501], ["C", "2i", 0.3648, 0.5619, 0.3956], ["H", "2i", 0.0489, 0.7671, 0.8836], ["H", "2i", 0.1042, 0.699, 0.1998], ["H", "2i", 0.0955, 0.2156, 0.2422], ["H", "2i", 0.0935, 0.0591, 0.6832], ["H", "2i", 0.1922, 0.4425, 0.6599], ["H", "2i", 0.1508, 0.751, 0.4602], ["H", "2i", 0.2036, 0.4634, 0.0768], ["H", "2i", 0.2307, 0.2471, 0.4588], ["H", "2i", 0.2108, 0.3805, 0.9228], ["H", "2i", 0.3287, 0.7256, 0.5601], ["H", "2i", 0.3479, 0.8393, 0.956], ["H", "2i", 0.3808, 0.3266, 0.0147], ["H", "2i", 0.3505, 0.988, 0.3547], ["H", "2i", 0.4386, 0.1089, 0.6356], ["H", "2i", 0.4588, 0.8543, 0.2363], ["H", "2i", 0.5017, 0.6324, 0.7629], ["O", "2i", 0.0847, 0.5729, 0.2306], ["O", "2i", 0.098, 0.9116, 0.1852], ["O", "2i", 0.1196, 0.4497, 0.7668], ["O", "2i", 0.1755, 0.1295, 0.4681], ["O", "2i", 0.2194, 0.0442, 0.6032], ["O", "2i", 0.2978, 0.4271, 0.4898], ["O", "2i", 0.2984, 0.0365, 0.9639], ["O", "2i", 0.384, 0.7183, 0.9425], ["O", "2i", 0.47, 0.566, 0.2639], ["O", "2i", 0.4913, 0.7526, 0.7829], ["N", "2i", 0.2328, 0.3552, 0.0278], ["N", "2i", 0.426, 0.8751, 0.3443]], "relaxed_in": "r²SCAN+rVV10", "starting_structure": "a measured one from the Crystallography Open Database"}, "ground_state": {"method": "r²SCAN+rVV10", "program": "dft", "energy_above_hull_meV_per_atom": 358, "band_gap_eV": 4.65, "magnetic_order": "none"}, "notes_on_the_results": {"notes": ["Spin–orbit coupling doesn't change the gap in r²SCAN on this structure, and so is taken not to change HSE06's.", "The remaining notes are on the crystal's structure and ground state.", "Its volume ends 6% smaller than in the measured structure from which it began. The calculation leaves out thermal and zero-point expansion."]}, "run_times": {"this_property": ["HSE06 single point with band energies (64 atoms, 12 k-points, bands at 8 k-points): 39 s on 16 vCPUs (Intel Xeon).", "r²SCAN single point, 2 runs (64 atoms): 19 s (24 k-points) and 36 s (96 k-points) on 16 vCPUs (Intel Xeon).", "r²SCAN single point with band energies, 2 runs (64 atoms, 24 k-points): 21 s (bands at 77 k-points) and 33 s (bands at 107 k-points) on 16 vCPUs (Intel Xeon).", "r²SCAN+SOC single point with band energies (64 atoms, 24 k-points, with a search for the band edges over many further k-points): 52 s on 16 vCPUs (Intel Xeon).", "Together these used 53 vCPU-minutes.", "Of these, the runs added for a study of the band edges with spin–orbit coupling (methods run: r²SCAN, r²SCAN+SOC) used 43 vCPU-minutes.", "A calculation may also rest on runs that weren't added for it."]}}